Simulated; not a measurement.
{"material": "amorphous Ti₄₈La₃₅Hf₁₇ oxide", "nominal_atomic_percent": {"Hf": 6.02, "La": 12.39, "O": 64.6, "Ti": 16.99}, "how_its_cells_were_made": "The learned potential PET-MAD-S 1.6 cooled 6 melts of about 99 atoms (starting temperature 3800 to 4200 K) at 84 to 91 K/ps, with its pressure corrected to DFT's, to 45% of their starting temperature, and then to 300 K in a few ps. VASP, in r²SCAN+rVV10 without spin, then relaxed each glass's atoms and volume at 0 K. Springs kept the hot anions from pairing. So fast a quench leaves more disorder than a real glass has, and the composition may really crystallise or unmix.", "cell": "Number 1 of 6. One cell's values scatter about the glass's.", "atoms_in_the_cell": {"Hf": 6, "La": 12, "O": 64, "Ti": 17}, "structure": {"method": "A learned potential's quench, last relaxed in r²SCAN+rVV10 by our DFT code.", "cubic_cell_side_angstrom": 10.81, "positions_angstrom": {"Hf": [[3.87, 1.1, 4.06], [4.56, 8.46, 4.24], [10.41, 9.11, 8.21], [9.17, 1.6, 2.89], [3.81, 4.8, 3.27], [9.23, 0.39, 6.07]], "La": [[10.66, 9.41, 0.7], [7.01, 3.56, 5.01], [7.81, 0.62, 9.38], [3.2, 3.17, 6.94], [3.24, 9.67, 7.6], [6.95, 8.4, 6.9], [9.85, 5.27, 2.72], [8.72, 6.59, 9.94], [1.2, 9.93, 4.32], [4.69, 6.72, 9.97], [10.08, 3.66, 6.87], [6.67, 4.05, 1.26]], "O": [[0.27, 7.5, 4.46], [2.73, 0.34, 5.56], [3.8, 9.16, 10.08], [3.35, 3.12, 4.42], [9.18, 9.49, 9.92], [2.38, 6.18, 0.1], [1.06, 2.84, 5.6], [1.98, 1.34, 3.15], [0.93, 3.79, 0.34], [10.68, 1.75, 10.34], [8.49, 8.08, 4.92], [8.16, 3.48, 2.96], [6.6, 5.09, 9.73], [9.15, 4.59, 0.48], [5.24, 1.9, 2.67], [5.71, 4.67, 3.5], [0.03, 9.91, 6.3], [10.75, 0.64, 1.81], [9.17, 5.36, 5.02], [7.57, 6.4, 1.6], [3.87, 10.05, 3.08], [0.09, 7.53, 9.62], [2.86, 5.9, 8.16], [10.39, 5.04, 8.94], [1.3, 5.03, 3.82], [5.63, 1.72, 0.04], [5.86, 10.49, 8.05], [2.58, 3.55, 2.07], [4.38, 4.99, 1.22], [10.27, 1.32, 7.67], [0.61, 5.88, 6.48], [0.25, 7.1, 1.69], [10.77, 2.98, 2.72], [9.67, 10.57, 4.04], [2.79, 8.09, 5.35], [6.39, 8.6, 3.32], [5.17, 1.82, 5.56], [6.8, 7.9, 10.38], [2.6, 1.44, 0.26], [7.4, 10.34, 5.47], [8.49, 8.95, 1.94], [4.75, 7.79, 1.39], [3.02, 1.16, 8.42], [8.4, 3.03, 9.23], [8.61, 9.99, 7.62], [8.0, 1.61, 1.07], [3.06, 6.79, 3.2], [5.48, 6.98, 5.39], [3.64, 3.67, 9.76], [7.77, 4.49, 7.09], [5.23, 4.75, 7.23], [2.16, 8.94, 1.45], [5.88, 10.07, 1.0], [1.0, 10.28, 9.11], [9.21, 7.35, 7.45], [9.15, 2.15, 4.96], [4.85, 7.66, 7.84], [1.39, 8.06, 7.6], [7.58, 1.6, 6.99], [3.26, 5.38, 5.46], [7.41, 0.44, 3.18], [5.01, 9.74, 5.66], [5.45, 2.44, 8.37], [1.21, 3.1, 8.31]], "Ti": [[6.15, 0.56, 6.49], [6.85, 8.04, 1.42], [4.41, 6.23, 6.7], [1.75, 6.49, 5.03], [0.91, 1.36, 8.84], [1.13, 6.45, 8.33], [9.72, 6.94, 5.67], [6.36, 0.88, 1.69], [8.02, 9.48, 3.7], [4.2, 1.93, 9.73], [10.11, 3.64, 10.11], [6.8, 3.82, 8.42], [2.02, 7.16, 1.65], [2.75, 4.35, 0.39], [1.45, 3.1, 3.92], [1.21, 1.97, 1.27], [4.08, 9.42, 0.99]]}}, "density": {"method": "The volume that VASP's r²SCAN+rVV10 gave after the learned potential's quench.", "known_error": "It was 4% from the measured density (root mean square) in 45 oxide glasses and dense films.", "g_per_cm3": 6.02}, "thermal_conductivity": {"method": "Calculated by the harmonic theory of Allen and Feldman, in r²SCAN+rVV10 without spin, by our plane-wave PAW DFT code. That relaxed the cell's atoms again at its volume, to 0.003 eV/Å, and found its force constants by perturbation theory, at 500 eV and Γ. They were interpolated to 4×4×4 wavevectors, with the long-ranged forces of the Born charges. A mode's diffusivity sums its couplings to the others by the heat flux, and we gave that sum's delta function a Gaussian's standard deviation of 1.1 meV, which is four spacings of the lower half of the modes. The modes have Bose–Einstein statistics, and the structure is frozen at every temperature. Anharmonicity, the long free paths of sound waves, any electrons' heat and a film's interfaces are left out.", "known_error": "It usually reads low, and it failed its check on films. For about 55 bulk oxide glasses at room temperature, it gave a median 0.8 of the measured value, and 0.65 to 1.1 for eight in ten. About a quarter of those were measured as diffusivities, which we multiplied by our own heat capacities. For 19 oxide and nitride films the median was 0.8 too, but that range was 0.5 to 1.6, and it predicted the changes between one laboratory's films no better than assuming none. In–Zn and In–Ga–Zn oxides read 0.45 to 0.75, and no oxide of Hf or Zr could be checked. Other temperatures are nearly unchecked, and the cold values can be much lower still, as Si₃N₄'s was at 100 K.", "at_300_k_w_per_m_k": 0.885, "along_x_y_and_z_at_300_k_w_per_m_k": [0.909, 0.848, 0.898], "by_temperature_w_per_m_k": {"100 K": 0.423, "150 K": 0.596, "200 K": 0.725, "250 K": 0.819, "300 K": 0.885, "400 K": 0.968, "500 K": 1.01, "600 K": 1.04}}, "dielectric_response": {"method": "Perturbation theory in r²SCAN+rVV10 by our DFT code, on a shifted 2×2×2 mesh, with the ions' part from the harmonic modes at Γ. One soft mode can dominate that part in a cell.", "known_error": "These weren't themselves checked against measurements. In 356 oxide cells both constants were a median 2% above those of a method in VASP, whose static constant erred by about 25% against measured oxides. That one was 1.6 to 1.8 times too high for five of nine films with much La or Zr, and only 0.4 to 0.6 of the four highest measured constants, those of Nb₂O₅, SrTa₂O₆, LaLuO₃ and a bismuth borate.", "electronic_dielectric_constant": 4.84, "static_dielectric_constant": 29.2, "mean_born_charges_e": {"Hf": 5.0, "La": 4.38, "O": -2.55, "Ti": 4.74}}, "run_times": ["r²SCAN+rVV10 relaxation, perturbation theory with a field and Allen–Feldman sums in our DFT code (99 atoms): 663 s on 16 vCPUs (AMD EPYC)."]}